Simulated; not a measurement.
{"film": "amorphous InGaZnO₄ of low density (5.53 g/cm³)", "defect": "two H in an oxygen vacancy", "method": "Plane-wave PAW DFT in VASP 6.6.1, with the potentials In_d, Ga_d_GW, Zn, O and H, at 450 eV, in a periodic amorphous cell of about 72 metal atoms, made self-consistent at the one k-point (¼, ¼, ¼). Each run begins with a rough one in PBEsol, which in a charged cell gives a BRMIX warning, as it starts from neutral atoms. Every run is a single point at a structure that r²SCAN relaxed in our DFT code, in a cell that a learned potential had quenched. A defect's structure is a minimum from a search about one site. It needn't be the lowest there, nor its charge the stable one. The cell has one defect for about 100 O, and a uniform background cancels any charge. Its O are matched to the perfect film's by the least movement, which also names any vacant site, and a distance from the defect is from the nearest of that site and its H. r²SCAN and LAK are meta-GGAs, and HSE06 is a screened hybrid. A quadrupole coupling, as NMR sees it, is C_Q = eQV_zz/h, where V_zz is the largest principal value in size of the electric field gradient at the nucleus, with the atoms at rest and no spin. η is that tensor's asymmetry, from 0 to 1, and near 1 the sign of C_Q means little. Q is 2.85783 for ²H, −25.58 for ¹⁷O, 772 for ¹¹⁵In, 107 for ⁷¹Ga and 122 for ⁶⁷Zn, in mb (Pyykkö, Mol. Phys. 116, 1328, 2018), the last good to 8%. The cores are frozen, so their polarisation is left out. The atoms described are any H, any hydroxyl's O, the nearest metal to any H on metal and, where electrons are trapped, the nearby metal or pair of metals whose spheres gain most s electrons in r²SCAN. Beside an H, those must also match the metals that hold the electrons in our DFT code. If that leaves no O or no metal, the most changed one is added, which is that within 4 Å whose 1s level the defect moves most, up or down. In, Ga and Zn count as bonded to O within 2.65, 2.35 and 2.5 Å, and to H within 2.45, 2.2 and 2.25, and H to O within 1.3.", "film's_making": "The film is modelled by 8 cubic, periodic and stoichiometric cells of 168 atoms, with no surface and no hydrogen of their own. A learned potential cooled each from a melt, at 10 K/ps from 1,900 to 700 K, in a swollen box that it then released, which left it less dense, with wider voids. r²SCAN relaxed the cells to zero pressure, though a cube keeps a shear stress of about 1 GPa, and aged them: it put a vacancy (neutral, and +2) or a proton at each O, or a hydride beside each metal atom, relaxed, undid that and relaxed again, and kept any form that was over 0.04 eV lower with no O–O or metal–metal bond. A wider search can still find lower ones. A sputtered or ALD film isn't made so, and its structure may differ.", "known_errors": "Against PySCF's r²SCAN with all electrons in 11 small molecules, the gradients at In, Ga and Zn were on average 10 to 12% too small with the usual potentials, and 2 to 4% with semicore ones, which free the next s and p shells. With either they were about 4% too small at O, and 3% too large at H. In four cells of amorphous InGaZnO₄, semicore potentials raised In's by 10%, Ga's by 9% and Zn's by 4%. No value here is corrected for that. In five defects' cells with the usual potentials, a cutoff of 600 eV or four k-points moved an element's in r²SCAN by under 1% on average. No larger cell was tried, and no second code has repeated a film.", "lab_check": "Against seven measured couplings of Zn, Ga and O in crystalline oxides and hydroxides, r²SCAN's median miss was 20%, which misses our bar of 15%, LAK's 20% and HSE06's 18%. r²SCAN's were 20 to 26% too small at three Ga, 43% at the one Zn, and up to 17% too large at three O. With semicore potentials, which we tried afterwards, its median miss was 18%. We found none at In or H, or in a film.", "series": "Quadrupole couplings: pairs of H in oxygen vacancies in amorphous InGaZnO₄ of low density (5.53 g/cm³)", "cell": {"name": "cell 3, site 116", "atoms_with_no_defect": "In24 Ga24 Zn24 O96", "side_Å": 13.13, "film's_density_g/cm³": 5.53}, "charge": "0", "hydrogen_is": "two H on metals", "metals_about_the_vacant_site_in_the_perfect_film": "GaZn2", "atoms_within_4_Å_of_the_defect_or_described_below,_by_their_numbers_in_this_cell,_xyz_in_Å": "the vacant site: 1.21 -1.44 1.16; H 167: 0.00 0.00 0.00; H 168: 1.74 -1.13 1.61; Ga 45: 1.68 -1.01 3.23; Zn 60: 1.65 0.04 0.34; Zn 55: -0.75 1.33 -0.78; O 104: 3.21 -2.48 0.11; Zn 54: 1.81 -3.78 0.30; O 163: 1.92 -2.73 3.82; O 134: 2.22 1.56 1.30; O 158: -0.09 -0.55 3.59; O 97: -0.10 1.03 -2.63; O 80: 3.00 -0.04 4.03; O 166: -0.01 3.00 -0.15; O 78: 2.82 0.12 -1.26; O 126: -2.75 1.68 -0.69; O 119: 4.75 -1.83 2.80; Zn 53: 0.66 -4.01 3.20; O 100: 0.73 -4.73 1.47; Ga 47: 4.70 -2.65 1.18; Zn 64: 1.69 0.52 -2.88; Ga 41: 1.00 2.93 1.36; O 144: -2.70 0.59 2.15; Ga 35: 4.63 0.15 3.15; O 114: 0.92 -3.79 -1.63; In 9: 3.44 -1.79 -1.89; O 161: 5.06 0.74 1.44; In 1: -1.20 1.25 3.42; O 155: -1.42 -1.76 -3.21; Ga 33: -1.17 0.03 -3.75; O 136: -1.36 -3.57 3.29; O 125: -0.26 2.93 2.70", "about_this_form": ["The film doesn't go back once this defect is undone, so its changes include a lasting rearrangement."], "nuclei": [{"nucleus": "²H of atom 167", "is": "an H on metal", "neighbours_(and_how_many_O_each_metal_has)": "Zn at 1.69 Å (2 O), Zn at 1.71 Å (3 O); nearest O at 2.82 and 3.01 Å", "C_Q_MHz": {"r²SCAN": 0.054, "LAK": 0.056, "HSE06": 0.056}, "η": {"r²SCAN": 0.49, "LAK": 0.47, "HSE06": 0.48}}, {"nucleus": "²H of atom 168", "is": "an H on metal", "neighbours_(and_how_many_O_each_metal_has)": "Ga at 1.63 Å (3 O), Zn at 1.73 Å (2 O); nearest O at 2.49 and 2.73 Å", "C_Q_MHz": {"r²SCAN": 0.079, "LAK": 0.082, "HSE06": 0.082}, "η": {"r²SCAN": 0.26, "LAK": 0.26, "HSE06": 0.26}}, {"nucleus": "¹⁷O of atom 155", "is": "the most changed O within 4 Å", "neighbours_(and_how_many_O_each_metal_has)": "Ga at 1.88 Å (4 O), Zn at 2.00 Å (4 O), In at 2.15 Å (6 O)", "from_the_defect_Å": 3.93, "in_the_perfect_film": "Ga at 1.93 Å (4 O), Zn at 2.11 Å (4 O), Zn at 2.12 Å (4 O), In at 2.24 Å (6 O)", "moved_from_there_Å": 0.24, "in_the_perfect_film_in_r²SCAN": {"C_Q_MHz": -2.73, "η": 0.84}, "C_Q_MHz": {"r²SCAN": 3.26, "LAK": 3.09, "HSE06": 3.32}, "η": {"r²SCAN": 0.87, "LAK": 0.9, "HSE06": 0.85}}, {"nucleus": "⁶⁷Zn of atom 60", "is": "the nearest metal to an H on metal", "neighbours": "O at 1.89 and 1.98 Å; H at 1.69 and 1.73 Å; nearest metal Zn at 2.95 Å", "from_the_defect_Å": 1.69, "in_the_perfect_film": "O at 1.87, 1.88 and 1.93 Å; nearest metal Ga at 3.03 Å", "moved_from_there_Å": 0.55, "in_the_perfect_film_in_r²SCAN": {"C_Q_MHz": 52.8, "η": 0.32}, "C_Q_MHz": {"r²SCAN": 16.5, "LAK": 16.6, "HSE06": 16.7}, "η": {"r²SCAN": 0.57, "LAK": 0.54, "HSE06": 0.59}}, {"nucleus": "⁷¹Ga of atom 45", "is": "the nearest metal to an H on metal", "neighbours": "O at 1.83, 1.83 and 1.86 Å; H at 1.63 Å; nearest metal Zn at 3.09 Å", "from_the_defect_Å": 1.63, "in_the_perfect_film": "O at 1.83, 1.83, 1.85 and 1.85 Å; nearest metal Zn at 3.03 Å", "moved_from_there_Å": 0.37, "in_the_perfect_film_in_r²SCAN": {"C_Q_MHz": -7.4, "η": 0.57}, "C_Q_MHz": {"r²SCAN": 7.2, "LAK": 7.2, "HSE06": 7.8}, "η": {"r²SCAN": 0.82, "LAK": 0.83, "HSE06": 0.75}}], "other_atoms_within_4_Å": {"columns": "the atom (and its neighbours), its distance from the defect in Å, C_Q in MHz in the perfect film in r²SCAN, the same here in r²SCAN, LAK and HSE06, and η here in r²SCAN", "rows": ["Zn 55 (3 O and 1 H, was 3 O) 1.71 53.2 -10.5 -10.4 -10.6 0.52", "O 104 (InGaZn) 2.49 4.78 5.61 5.33 5.75 0.36", "Zn 54 (4 O) 2.56 22.0 -30.6 -30.7 -32.4 0.40", "O 163 (GaZn2) 2.73 4.63 4.60 4.26 4.81 0.29", "O 134 (InGaZn) 2.75 4.46 4.07 3.70 4.32 0.32", "O 158 (InGaZn) 2.76 5.53 5.39 4.98 5.61 0.41", "O 97 (GaZn2) 2.82 4.76 3.78 3.57 3.89 0.29", "O 80 (Ga2Zn) 2.95 4.79 5.52 5.21 5.72 0.55", "O 166 (GaZn2) 3.01 5.04 5.15 4.76 5.32 0.36", "O 78 (InZn3) 3.09 1.93 2.09 1.96 2.15 0.30", "O 126 (GaZn2) 3.29 4.90 5.80 5.35 5.97 0.40", "O 119 (Ga3) 3.31 4.41 4.80 4.54 4.94 0.68", "Zn 53 (4 O) 3.32 28.6 28.1 28.5 28.7 0.85", "O 100 (GaZn2) 3.34 5.06 5.59 5.20 5.75 0.43", "Ga 47 (4 O) 3.35 -11.2 -13.1 -13.0 -13.6 0.40", "Zn 64 (4 O, was 5 O) 3.37 -9.0 -22.4 -22.6 -23.4 0.67", "Ga 41 (4 O) 3.38 22.1 17.1 17.0 17.6 0.92", "O 144 (InGaZn) 3.50 4.85 4.94 4.47 5.17 0.61", "Ga 35 (5 O) 3.52 15.8 15.9 16.1 16.5 0.77", "O 114 (GaZn3) 3.66 1.78 2.17 2.01 2.27 0.49", "In 9 (5 O) 3.79 -166 -186 -183 -197 0.46", "O 161 (InGa2) 3.82 4.62 5.06 4.64 5.34 0.52", "In 1 (5 O) 3.83 152 179 177 189 0.79", "Ga 33 (4 O) 3.93 -15.7 -18.8 -18.7 -19.5 0.63", "O 136 (InZn3) 3.96 1.42 1.89 1.84 1.94 0.58", "O 125 (In2Ga) 3.99 5.69 5.95 5.48 6.24 0.17"]}, "run_times": ["r²SCAN ground state, with core levels and field gradients, in VASP, 2 runs (168 to 169 atoms): 683 to 896 s each on 16 vCPUs (AMD EPYC).", "LAK ground state, with core levels and field gradients, in VASP (169 atoms): 723 s on 16 vCPUs (Intel Xeon).", "HSE06 ground state, with core levels and field gradients, in VASP (169 atoms): 2,171 s on 16 vCPUs (Intel Xeon)."]}